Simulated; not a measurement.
{"formula": "BiMnInO6", "space_group": "P-31c", "property": "band gap", "method": {"name": "HSE06, without phonons or spin–orbit coupling, but for the values that name the coupling", "program": "dft", "known_error": "In our tests on 44 magnetic insulators of 3d metals, HSE06 missed the measured gap, mostly an edge of absorption, by 0.7 eV on average, and was usually too wide."}, "notes": ["Whether the gap is direct is judged in the zone of the magnetic cell, which is twice as large as the crystal's primitive cell and folds its bands.", "Excitations within a partly filled d shell can absorb light far below this gap.", "That is with the moments along c, and is only an estimate, since a magnet's band edges may be other states in the two methods.", "The remaining notes are on the crystal's structure and ground state.", "r²SCAN+U can choose the wrong magnetic order, or give one to a crystal that really has none."], "values": {"band_gap_eV": 2.74, "gap_type": "indirect, but nearly direct", "least_direct_gap_eV": 2.75, "band_gap_with_spin_orbit_eV": 2.77, "sizes_of_the_largest_moments_within_atomic_spheres_μB": {"Mn": 2.62}}, "structure": {"cell": {"a": 5.2, "c": 9.119}, "sites": [["Bi", "2c", "1/3", "2/3", 0.25], ["Mn", "2d", "2/3", "1/3", 0.25], ["In", "2b", 0, 0, 0], ["O", "12i", 0.0286, 0.3667, 0.6323]], "relaxed_in": "r²SCAN+U (U = 1.7 eV on Mn)", "starting_structure": "a calculated one from the Alexandria database"}, "ground_state": {"method": "r²SCAN+U", "program": "dft", "energy_above_hull_meV_per_atom": 58, "band_gap_eV": 1.67, "band_gap_with_spin_orbit_eV": 1.69, "magnetic_order": "antiferromagnetic"}, "notes_on_the_results": {"notes": ["The gap with spin–orbit coupling is HSE06's, plus the 0.03 eV that the coupling adds to the gap in r²SCAN+U on this structure."]}, "run_times": {"this_property": ["HSE06 single point with band energies (36 atoms, 16 k-points, bands at 5 k-points, spin-polarised): 87 s on 16 vCPUs (AMD EPYC)."]}}